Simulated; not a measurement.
{"formula": "Cs2TlVI6", "space_group": "C2/m", "property": "effective masses", "method": {"name": "r²SCAN+U+rVV10 without spin–orbit coupling or phonons, as the bare bands' conductivity masses, averaged over each edge's carriers at 300 K", "program": "The DFT code and BoltzTraP2 26.3.1"}, "notes": ["A carrier's mass is the harmonic mean over directions.", "The distance to the next band is the least at one k-point, among the states within 0.1 eV of the edge.", "Spin–orbit coupling on its heavy atoms can change the masses markedly.", "The moments are held in their order, which a real crystal may have lost at 300 K. Another order, even of nearly the same energy, can halve or double a heavy mass.", "Values are capped at 50 mₑ. A heavier mass is only rough, and the interpolation's noise can make it far too light.", "These masses can depend strongly on the U, and with the same U two codes differed by a quarter in one of our tests. Real carriers in such a crystal may hop as small polarons, which are left out.", "The remaining notes are on the crystal's structure and ground state.", "In our tests on five chlorides and bromides, the gap in r²SCAN with a U was up to 1.5 eV too narrow.", "With spin–orbit coupling a gap in r²SCAN+U+rVV10 is usually too narrow, so it needn't be nearer the real one than the gap without.", "r²SCAN+U+rVV10 can choose the wrong magnetic order, or give one to a crystal that really has none.", "With a U, an order of the d orbitals can distort a crystal far more than it really does."], "caution": "Some of these results are doubtful; see the notes after them.", "structure": {"cell": {"a": 14.587, "b": 8.345, "c": 8.747, "beta": 125.03}, "sites": [["Cs", "4i", 0.2492, 0, 0.7496], ["Tl", "2a", 0, 0, 0], ["V", "2d", 0, 0.5, 0.5], ["I", "4i", 0.2727, 0, 0.2133], ["I", "8j", 0.0334, 0.2642, 0.311]], "relaxed_in": "r²SCAN+U+rVV10 (U = 1 eV on V)", "starting_structure": "a calculated one from the Alexandria database"}, "values": {"electron_mass_mₑ": 7.2, "electron_masses_by_direction_mₑ": {"along a": 4.7, "along b": 5.1, "normal to the ab plane": "over 50"}, "electron_density_of_states_mass_mₑ": 4.3, "effective_density_of_conduction_states_at_300_K_per_cm3": 2.2e+20, "distance_to_the_next_conduction_band_of_its_spin_eV": 0.93, "hole_mass_mₑ": 4.6, "hole_masses_by_direction_mₑ": {"normal to the bc plane": 3.7, "along b": 4.1, "along c": 7.5}, "hole_density_of_states_mass_mₑ": 9.7, "effective_density_of_valence_states_at_300_K_per_cm3": 7.6e+20, "distance_to_the_next_valence_band_of_its_spin_eV": 0.0}, "ground_state": {"method": "r²SCAN+U+rVV10", "program": "dft", "energy_above_hull_meV_per_atom": 38, "magnetic_order": "antiferromagnetic"}, "notes_on_the_results": {"notes": ["Electrons: 4.67 mₑ along a, 5.12 along b and 170 normal to the ab plane, with a harmonic mean of 7.22. Their density-of-states mass, with all bands and valleys, is 4.29 mₑ. At the edge's own wavevector, the next band of its spin lies 0.97 eV higher. Among the states within 0.1 eV of the edge, that vertical distance falls to about 0.93 eV.", "The gap of these bands, 1.06 eV, is well under HSE06's, 1.86, but HSE06 can overstate the gaps of such compounds, so either may be the nearer.", "The magnetic cell is twice as large as the crystal's primitive cell. That folds the bands, so the next band can be the same one, brought from another wavevector.", "The remaining notes are on the crystal's structure and ground state.", "The crystal's relaxation began in space group Fm-3m with 10 atoms in the primitive cell, and didn't keep that symmetry.", "The ground state's band edges weren't searched for again with spin–orbit coupling, so its gap with that may be too wide."], "on_the_method": {"known_error": "We have no test on magnets or on bands as narrow as its electrons' and holes', whose masses depend strongly on the functional and the U, and whose real carriers often hop as small polarons."}}, "run_times": {"this_property": ["r²SCAN+U+rVV10 single point with band energies, 7 runs (20 atoms, 60 k-points, spin-polarised): from 67 s (bands at 1 k-point) to 15 min (bands at 320 k-points) on 16 vCPUs, summing to 40 min.", "BoltzTraP2, band interpolation and Boltzmann transport (20 atoms, 24 bands, 502 irreducible k-points): 19 s on 4 vCPUs (AMD EPYC).", "Together these used 11 vCPU-hours."]}}